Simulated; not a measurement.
{"formula": "LuCuSb2", "space_group": "P4/nmm", "property": "Bader charges", "method": {"name": "r²SCAN, with Bader's analysis of the density", "program": "our DFT code", "known_error": "In our tests on over 100 crystals, our DFT code's and VASP's mean charges of an element differed by 0.01 e in the median, and by about 0.3 e at most, in perchlorates, where our DFT code's match a calculation with all the electrons."}, "notes": ["Sites are numbered by element in the order of the structure's list, and are given only where an element's atoms differ by 0.05 e or more.", "A Bader charge is not an oxidation state: in a salt it's usually smaller, and in an alloy it also counts how the atoms share the space.", "Our own script averages the atoms' charges, and gives any maximum of the density on a bond between two like atoms of a non-metal or metalloid to those atoms.", "Electrons between the atoms, as in an electride, count as an atom's unless the density has a maximum there.", "The values leave out spin–orbit coupling."], "structure": {"origin_choice": 2, "cell": {"a": 4.222, "c": 9.873}, "sites": [["Lu", "2c", 0.25, 0.25, 0.2533], ["Cu", "2a", 0.75, 0.25, 0], ["Sb", "2b", 0.75, 0.25, 0.5], ["Sb", "2c", 0.25, 0.25, 0.8372]], "relaxed_in": "r²SCAN", "starting_structure": "a calculated one from the Materials Project"}, "values": {"mean_charges_e": {"Lu": 1.65, "Cu": -0.11, "Sb": -0.77}, "charges_of_unlike_sites_e": {"Sb1": -0.59, "Sb2": -0.95}, "mean_basin_volumes_Å3": {"Lu": 15.7, "Cu": 14.9, "Sb": 28.7}}, "ground_state": {"method": "r²SCAN", "program": "our DFT code", "energy_above_hull_meV_per_atom": 37, "magnetic_order": "none"}, "run_times": {"this_property": ["Our DFT code, r²SCAN single point with Bader charges (8 atoms, 486 k-points): 28 s on 4 vCPUs (AMD EPYC)."]}}